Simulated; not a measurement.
{"formula": "KBi(CO3)2", "space_group": "C2/c", "property": "effective masses", "method": {"name": "r²SCAN without spin–orbit coupling or phonons, as the bare bands' conductivity masses, averaged over each edge's carriers at 300 K", "program": "The DFT code and BoltzTraP2 26.3.1"}, "notes": ["A carrier's mass is the harmonic mean over directions.", "The distance to the next band is the least at one k-point, among the states within 0.1 eV of the edge.", "Spin–orbit coupling on its heavy atoms can change the masses markedly.", "Coordinates of k are in the reciprocal axes of the conventional cell.", "The remaining notes are on the crystal's structure and ground state.", "With spin–orbit coupling a gap in r²SCAN is usually too narrow, so it needn't be nearer the real one than the gap without."], "caution": "Some of these results are doubtful; see the notes after them.", "structure": {"cell": {"a": 8.684, "b": 9.803, "c": 7.127, "beta": 113.46}, "sites": [["K", "4e", 0, 0.1321, 0.25], ["Bi", "4e", 0, 0.5966, 0.25], ["C", "8f", 0.2337, 0.3868, 0.2754], ["O", "8f", 0.0851, 0.3923, 0.1227], ["O", "8f", 0.1742, 0.2168, 0.6921], ["O", "8f", 0.2263, 0.0082, 0.6057]], "relaxed_in": "r²SCAN", "starting_structure": "a calculated one from the Alexandria database"}, "values": {"electron_mass_mₑ": 2.0, "electron_masses_by_direction_mₑ": {"at 6° from the normal to the bc plane": 1.4, "at 6° from c": 2.1, "along b": 3.4}, "electron_density_of_states_mass_mₑ": 4.3, "effective_density_of_conduction_states_at_300_K_per_cm3": 2.2e+20, "conduction_bottom_at": "near k = (0.52, 0.32, −0.1)", "distance_to_the_next_conduction_band_eV": 0.05, "hole_mass_mₑ": 6.4, "hole_masses_by_direction_mₑ": {"at 15° from [101]": 4.2, "along b": 5.2, "at 3° from [10−1]": 28}, "hole_density_of_states_mass_mₑ": 9.2, "effective_density_of_valence_states_at_300_K_per_cm3": 7.1e+20, "valence_top_at": "Γ", "distance_to_the_next_valence_band_eV": 0.0}, "ground_state": {"method": "r²SCAN", "program": "dft", "energy_above_hull_meV_per_atom": 0, "magnetic_order": "none"}, "notes_on_the_results": {"notes": ["HSE06 puts the valence top at zone-boundary point k = (1, 0, −0.5), so the holes' masses may differ from these.", "With spin–orbit coupling the valence top is at a point near k = (0.25, 0, −0.17), so the holes' masses may differ from these.", "The remaining notes are on the crystal's structure and ground state.", "Without spin–orbit coupling, a wide gap in r²SCAN of an oxide of Bi is typically within about 10% of the measured edge of absorption."], "on_the_method": {"known_error": "We have no test on bands as narrow as its holes', whose masses depend strongly on the functional, and whose real carriers often hop as small polarons."}}, "run_times": {"this_property": ["r²SCAN single point with band energies, 5 runs (20 atoms, 36 k-points): from 5 s (bands at 72 k-points) to 22 s (bands at 320 k-points) on 16 vCPUs, summing to 85 s.", "r²SCAN single point with band energies (20 atoms, 36 k-points, bands at 2 k-points): 13 s on 4 vCPUs (Intel Xeon).", "BoltzTraP2, band interpolation and Boltzmann transport (20 atoms, 7 bands, 586 irreducible k-points): 12 s on 4 vCPUs (AMD EPYC).", "Together these used 24 vCPU-minutes."]}}